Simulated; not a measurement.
{"formula": "CsSrNbO4", "space_group": "P2_1/m", "property": "spin–orbit splittings at the band edges", "method": {"name": "r²SCAN with spin–orbit coupling", "program": "dft", "known_error": "In our tests on 11 semiconductors with no atom heavier than tellurium, r²SCAN's split-off energies were typically 5% under the measured ones (in Carrier and Wei, arXiv:cond-mat/0403409), while its gaps are usually too narrow, and its spin splittings have had only one test against measurement (Sakano et al., arXiv:1205.3005)."}, "notes": ["The bands, and so the gap, were made self-consistent with spin–orbit coupling, with no atom moved.", "The crystal has an inversion, which with time reversal keeps every level twofold, so no band's spins are split.", "Coordinates of k are in the reciprocal axes of the conventional cell.", "The remaining notes are on the crystal's structure and ground state.", "In a wide-gap oxide of Ti, V, Nb, Ta, Mo or W, the gap in r²SCAN is typically 0 to 15% below the measured edge of absorption, by our tests."], "structure": {"cell": {"a": 6.423, "b": 6.365, "c": 7.981, "beta": 106.44}, "sites": [["Cs", "2e", 0.2093, 0.25, 0.4329], ["Sr", "2e", 0.3021, 0.25, 0.9493], ["Nb", "2e", 0.7684, 0.25, 0.8467], ["O", "2e", 0.9413, 0.25, 0.6964], ["O", "2e", 0.9654, 0.25, 0.0628], ["O", "4f", 0.4229, 0.525, 0.1727]], "relaxed_in": "r²SCAN", "starting_structure": "a calculated one from the Alexandria database"}, "values": {"r²SCAN_gap_without_the_coupling_eV": 4.78, "r²SCAN_gap_with_the_coupling_eV": 4.78, "valence_top_at": "near k = (0.33, 0, −0.58)", "conduction_bottom_at": "Γ", "valence_spin_splitting_meV": 0, "valence_spin_splitting_coefficient_α_eV_Å": 0, "conduction_spin_splitting_meV": 0, "conduction_spin_splitting_coefficient_α_eV_Å": 0}, "ground_state": {"method": "r²SCAN", "program": "dft", "energy_above_hull_meV_per_atom": 76, "magnetic_order": "none"}, "notes_on_the_results": {"notes": ["Without the coupling, neither edge is a threefold level that lies clear of the other bands, so no split-off energy is given."]}, "run_times": {"this_property": ["r²SCAN+SOC single point with band energies (14 atoms, 30 k-points, with a search for the band edges over many further k-points): 17 s on 16 vCPUs (Intel Xeon)."]}}